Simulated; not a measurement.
{"formula": "TiPd3", "space_group": "P6_3/mmc", "property": "the formation energy and the cohesive energy", "method": {"name": "the RPA on formation and cohesion, starting from the crystal as relaxed in r²SCAN", "program": "VASP 6.6.1", "as_run": ["VASP calculated the energy by the RPA, with exact exchange, on r²SCAN's orbitals, for the structure that r²SCAN relaxed, and moved no atom."], "by_quantity": ["formation energy: RPA; from hcp Ti", "cohesive energy: RPA"], "in_general": "Exact exchange plus correlation in the random-phase approximation (RPA), on r²SCAN's orbitals, for the relaxed crystal, its elements and most free atoms, without vibrations. It takes metals and magnets. In our tests it missed 41 measured formation enthalpies by 0.05 eV per atom on average, and r²SCAN by 0.07. Twelve light insulators' cohesive energies were 0.1 to 0.4 eV per atom below the measurements in Goldzak et al. (2022). VASP gives the exchange and correlation energies. In a second check, our DFT code repeats them for the crystal and most elements, but no free atom. Our own scripts combine and extrapolate runs with several cutoffs, k-meshes, boxes and frozen cores.", "caveats": ["The error is judged from the changes with the k-mesh and from tests against a second program. The cohesive energy's error also has an allowance for the free atoms, which is largest, and partly a guess, for an open d shell. Both errors leave out the RPA's own error.", "The RPA's orbitals, r²SCAN's and not PBEsol's, were chosen here partly because they matched measured energies and volumes slightly better, in tests that may have included this crystal."]}, "notes": ["VASP calculated the energy by the RPA, with exact exchange, on r²SCAN's orbitals, for the structure that r²SCAN relaxed, and moved no atom.", "The error is judged from the changes with the k-mesh and from tests against a second program. The cohesive energy's error also has an allowance for the free atoms, which is largest, and partly a guess, for an open d shell. Both errors leave out the RPA's own error. Between two forms of one formula the elements cancel, which usually leaves an error of 0.01 to 0.025 eV per atom. The calculations went as far as 27 k-points for TiPd₃, with reduced cutoffs on the finest mesh."], "structure": {"cell": {"a": 5.506, "c": 8.993}, "sites": [["Ti", "2a", 0, 0, 0], ["Ti", "2c", "1/3", "2/3", 0.25], ["Pd", "6g", 0.5, 0, 0], ["Pd", "6h", 0.8336, 0.6672, 0.25]], "relaxed_in": "r²SCAN", "starting_structure": "a calculated one from the Materials Project"}, "values": {"formation_energy_by_the_RPA_in_eV_per_atom": "-0.69 (from hcp Ti)", "cohesive_energy_by_the_RPA_in_eV_per_atom": 4.52}, "notes_on_the_results": {"notes": ["Formation energy by the RPA: −0.69 ± 0.03 eV per atom, from hcp Ti (space group P6_3/mmc) and fcc Pd (space group Fm-3m), whose energies were found beforehand. Solid Ti and Pd are as r²SCAN+rVV10 relaxed them.", "r²SCAN itself gives a formation energy of −0.658 eV per atom, from ω-Ti (space group P6/mmm, lower in r²SCAN than its usual form). From the RPA's forms of the elements, without the false moments that it gives metallic Pd, it would give about −0.67.", "Cohesive energy by the RPA: 4.52 ± 0.18 eV per atom, from free atoms, without zero-point motion. For comparison, it gives 4.6 ± 0.6 for hcp Ti and 3.57 for fcc Pd, in eV per atom.", "r²SCAN itself gives a cohesive energy of 4.90 eV per atom. On the same structure as the RPA, exact exchange alone gives −0.4 eV per atom, so that without correlation the crystal wouldn't be bound."], "on_the_method": {"uncertainty_of_the_calculation": {"formation energy": "0.03 eV per atom", "cohesive energy": "0.18 eV per atom"}}}, "run_times": {"this_calculation": ["Choice of k-meshes: 1 s on 4 vCPUs (AMD EPYC).", "VASP, r²SCAN ground state (16 atoms, 12×12×12 k-mesh): 26 min on 16 vCPUs (AMD EPYC).", "VASP, RPA@r²SCAN total energy with its ground state (16 atoms, 4 k-points, 460 eV cutoff, all bands, 307 eV response cutoff): 1.7 h on 32 vCPUs (AMD EPYC).", "VASP, RPA@r²SCAN total energy at reduced cutoffs with its ground state (16 atoms, 4 k-points, 380 eV cutoff, bands to 220 eV, 150 eV response cutoff): 12 min on 16 vCPUs (AMD EPYC).", "VASP, RPA@r²SCAN total energy at reduced cutoffs with its ground state, 2 runs (16 atoms, 380 eV cutoff, bands to 220 eV, 150 eV response cutoff): 37 min (12 k-points) and 2.2 h (3×3×3 k-mesh) on 32 vCPUs (AMD EPYC).", "Together these used 152 vCPU-hours."]}}